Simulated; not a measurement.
{"formula": "MoS2", "space_group": "P6_3/mmc", "property": "point defect", "of": {"defect": "Ni on Mo's site"}, "method": {"name": "HSE06 supercell at one k-point, with the atoms held where r²SCAN+rVV10 left them after a search in PBEsol, and corrected for its size", "program": "VASP 6.6.1, with our DFT code for the band gap and the permittivities, and pydefect 0.10.1 for the correction", "known_error": "Twelve levels of V to Ni in five semiconductors, none an oxide or halide, lay 0.2 eV too near the valence band on average and up to 0.75."}, "notes": ["Charges from +2 to −4 were calculated, in a supercell of 54 atoms whose images lie 9.5 Å apart. There, at one mean-value k-point, away from Γ, VASP relaxed 37 defect structures with PBEsol, and then, with r²SCAN+rVV10, the best at each charge that the defect held. A relaxation stops, often at its first step in the second functional, once it is predicted to gain under 4 meV more in the first or 8 meV in the second, and that gain is counted. One that runs out of steps may have up to 50 meV left. The size correction (after Kumagai and Oba) uses a static permittivity of 4.2 to 13.5 by axis.", "VASP then ran HSE06 on five of the defect's structures and on the perfect cell, with the atoms held. Those are the states that were stable in r²SCAN or might become so, with any other spin that lay lowest in PBEsol but that neither of the two could hold, and the hybrid hasn't tested any other charge. The valence-band top is the perfect cell's highest level, moved by r²SCAN's step from its k-point to the true top, and the gap of 1.7 eV is HSE06's by our DFT code.", "The remaining notes are on the crystal's structure and ground state.", "A crystal with this formula and space group has been made, but this one began from another, predicted structure, and needn't have the same arrangement of atoms.", "The gap in r²SCAN+rVV10 is typically 20 to 30% too narrow, by our tests."], "caution": "Some of these results are doubtful; see the notes after them.", "values": {"stable_charges": null, "transition_levels": null}, "structure": {"cell": {"a": 3.171, "c": 13.567}, "sites": [["Mo", "2c", "1/3", "2/3", 0.25], ["S", "4e", 0, 0, 0.1353]], "relaxed_in": "r²SCAN+rVV10", "starting_structure": "a calculated one from the Alexandria database"}, "ground_state": {"method": "r²SCAN+rVV10", "program": "our DFT code", "energy_above_hull_meV_per_atom": 24, "magnetic_order": "none"}, "notes_on_the_results": {"notes": ["The perfect crystal gains by a distortion that a defect or a carrier set off in another calculation, so it is probably unstable at 0 K, and these numbers are for the undistorted form.", "Its levels in HSE06 aren't settled, since not every run finished soundly.", "Counting from the valence-band top, the study from r²SCAN+rVV10's energies, in the same gap, has (+1/0) at 0.27 eV; (0/−1) at 0.95 eV; (−1/−2) at 1.64 eV.", "These further numbers aren't settled. By HSE06's own states, at +1, 0, −1 and −2, (+1/0) lies 0.14 eV above the valence-band top, and (0/−1) lies 0.83 eV below the conduction-band bottom.", "The remaining notes are on the crystal's structure and ground state.", "The crystal lies 24 meV per atom above another structure of this formula, a measured one (COD 1531960) in space group P6_3/mmc too but with its atoms arranged differently."]}, "run_times": {"this_property": ["Our DFT code, r²SCAN single point, 2 runs (6 atoms): 5 s (98 k-points) and 6 s (432 k-points) on 4 vCPUs (AMD EPYC).", "Our DFT code, r²SCAN single point with band energies, 4 runs (6 atoms): from 4 s (98 k-points, bands at 16 k-points) to 6 s (98 k-points, bands at 67 k-points) on 4 vCPUs (AMD EPYC), summing to 20 s.", "Our DFT code, HSE06 single point with band energies (6 atoms, 162 k-points, bands at 1 k-point): 23 s on 16 vCPUs (AMD EPYC).", "Our DFT code, r²SCAN DFPT Γ-point phonons, permittivity and Born charges with their ground state (6 atoms, 162 k-points, further k-points of its own for the field's response): 35 s on 4 vCPUs (AMD EPYC).", "pydefect, finite-size charge corrections, 43 runs: 2 to 4 s each on 4 vCPUs, summing to 98 s.", "Its runs, timed or not, include those on the perfect crystal, and the semilocal search for the defect's structures."]}}